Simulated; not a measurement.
{"material": "amorphous SiO₂/largely crystalline HfO₂ with an oxide layer of 75% Lu and 25% Ge", "family": "dipole layers between amorphous silica and largely crystalline hafnia", "design": {"dopant": "Ge", "codopant": "Lu", "share": 75}, "added_cations_1e14_per_cm2": {"Ge": 1.81, "Lu": 5.44}, "method": "Learned potentials made this structure. NEP89 quenched the two films, and PET-MAD relaxed them, and then, with every mass set to 25 u, melted the middle of the stack at 5000 K, held it at 3200 K for 4.5 ps, cooled it to 1400 K in 9 ps and then to 100 K, and relaxed it. r²SCAN at 500 eV (PAW, Γ point, dipole correction) then relaxed it for up to 12 steps, towards 0.12 eV/Å. Atoms tagged 0 stayed where the potentials put them, and those tagged 2 moved as one body. The undoped stacks' and crystalline oxides' values were calculated beforehand in the DFT code, with the same PAW files. A threshold shift is the vacuum step of a blank, which is the same stack with a layer of HfO₂, less this stack's.", "check_against_measurements": "This method missed its check: for six elements, differences between mean shifts were 0.32 V off, where 0.25 was allowed and predicting no change gives 0.44. That supports a large change's direction, and not its size. The other quantities are unchecked. No measured shift was compared for Ge. No measured shift was compared for Lu.", "limits": "There is no silicon channel, gate metal or fixed charge, and the layer was put at the interface by hand. The potentials have no explicit long-range electrostatics. PET-MAD's energies favour large dipoles more than r²SCAN's do, so it probably exaggerates differences between layers. The slab's free faces can set its gap. The melt's height is fixed by an assumed volume for each oxide, which the added thickness mostly repeats.", "note": "This is one small glass. Its step scatters from glass to glass by 0.6 to 1.2 V, depending on the layer, so only the mean of many is a prediction. A state's shares are as the DFT code divides it among the atoms, and another division would give other shares.", "zero_of_the_shifts": "The blank only adds HfO₂ to HfO₂, which should shift nothing, yet its vacuum step lies 0.26 ± 0.05 V from that of the stack with no layer, for an unknown cause. So the zero of these shifts is unsure by about that much, and those from the blank were mostly more negative than the measured ones. This layer's mean shift is negative from the blank and positive from the stack with no layer, so the calculation doesn't show which way it moves a threshold.", "threshold_shift_of_all_cells_V": {"mean": -0.256, "standard_error": 0.082, "cells": 127, "mean_from_the_stack_with_no_layer": 0.015}, "r2SCAN": {"vacuum_step_hafnia_less_silica_eV": -0.387, "slab_gap_eV": 4.152, "highest_filled_state_shares": {"O": 0.95, "Si": 0.0, "Hf": 0.04, "Ge": 0.0, "Lu": 0.0}, "lowest_empty_state_shares": {"O": 0.39, "Si": 0.0, "Hf": 0.61, "Ge": 0.0, "Lu": 0.0}, "threshold_shift_V": -1.138, "largest_force_left_eV_per_angstrom": 0.571, "dopants": {"Ge": {"effective_coordination_number": 3.96, "oxygen_bond_angstrom": 1.754, "share_of_its_oxygens_on_Si": 0.5, "share_of_its_oxygens_on_Hf": 0.25}, "Lu": {"effective_coordination_number": 5.08, "oxygen_bond_angstrom": 2.205, "share_of_its_oxygens_on_Si": 0.54, "share_of_its_oxygens_on_Hf": 0.58}}, "Si_O_Si_bridges": 36, "oxygens_on_one_Si": 23, "O_O_bonds": 0}, "structure_from_the_learned_potentials": {"cell_angstrom": [10.5, 10.5, 29.0], "elements": "O Si Si O O O Si O O O O Si O Si Si O Si Si O O O Si Si O O O O O O O O O Si O O O Si Si O O O Si O O O O Si O Si O Si O O O O Si O O Si Si O O Si Si O O Si O Si O O O Hf O O Hf O O Hf O O O Hf Hf Hf O O Hf O O Hf O O Hf O O O Hf O O O O O O Hf Hf O O O O O O O O O O O Hf Hf O O O O O O Hf Hf O O Hf O O Hf Hf Hf O O O O Hf O Hf Hf Hf Ge O Lu O O O O Lu Ge O O O Lu Lu Lu O Lu O O O O", "tags": "110111100111101011111011101101111001010000000011000001100111110010010000122122112221122122111222111111122111211212221221112122122211222221111221111111111111111111111", "positions_angstrom": [[1.819, 2.552, 9.416], [1.794, 8.324, 9.516], [0.545, 3.571, 8.925], [10.308, 3.009, 12.834], [0.098, 4.326, 10.298], [9.856, 1.542, 10.284], [4.364, 9.855, 15.302], [4.433, 6.752, 5.338], [5.133, 9.379, 5.834], [8.129, 9.022, 10.596], [4.832, 5.532, 9.568], [9.343, 7.896, 10.752], [7.364, 6.465, 16.468], [8.955, 9.348, 6.975], [6.927, 9.546, 11.598], [5.259, 4.156, 5.394], [7.324, 8.084, 16.721], [10.248, 6.806, 13.468], [8.506, 4.672, 11.99], [6.174, 3.29, 12.575], [5.778, 8.598, 12.217], [8.358, 6.497, 8.228], [3.107, 2.367, 10.444], [2.857, 10.341, 14.815], [3.681, 5.307, 13.307], [4.256, 7.725, 7.776], [8.889, 6.679, 9.753], [7.156, 8.876, 15.312], [6.817, 6.023, 8.152], [5.381, 0.252, 14.338], [9.414, 7.64, 12.333], [0.393, 8.215, 10.344], [5.78, 1.001, 9.369], [9.848, 2.943, 7.951], [9.446, 10.3, 8.189], [0.83, 7.605, 14.348], [4.066, 5.213, 5.772], [10.036, 4.23, 11.883], [5.896, 3.523, 7.804], [5.955, 1.586, 5.879], [10.474, 4.151, 5.661], [6.244, 3.152, 6.258], [1.408, 8.662, 8.012], [2.59, 8.597, 5.771], [10.284, 9.016, 6.049], [8.441, 7.936, 7.548], [6.896, 4.509, 11.827], [7.377, 1.373, 9.131], [6.064, 0.06, 6.492], [7.864, 3.404, 6.072], [1.165, 8.214, 6.479], [2.559, 4.74, 5.324], [1.379, 4.453, 7.828], [5.847, 10.481, 10.679], [3.213, 1.316, 11.694], [1.242, 4.994, 6.276], [0.971, 6.608, 6.307], [2.531, 6.748, 9.486], [7.511, 1.666, 18.535], [8.947, 0.977, 9.207], [4.553, 2.027, 9.632], [6.876, 4.211, 10.173], [9.262, 3.897, 6.736], [3.867, 6.323, 8.565], [3.229, 3.788, 11.236], [5.434, 0.229, 7.992], [4.122, 8.143, 6.177], [2.812, 9.375, 10.082], [6.134, 4.733, 8.866], [9.126, 5.378, 7.378], [7.634, 10.082, 6.335], [3.843, 5.244, 7.371], [2.383, 2.349, 18.969], [5.623, 7.573, 21.859], [5.622, 10.296, 21.665], [9.38, 3.98, 19.794], [9.123, 7.573, 21.857], [7.375, 5.087, 23.62], [9.331, 5.306, 16.206], [6.359, 2.732, 17.98], [9.125, 10.296, 21.666], [0.372, 2.646, 23.67], [9.123, 3.794, 23.247], [9.375, 7.223, 18.958], [5.324, 10.37, 18.661], [3.872, 5.087, 23.62], [9.121, 2.322, 21.857], [1.57, 7.569, 16.311], [3.872, 7.895, 23.672], [7.372, 2.645, 23.676], [2.051, 9.11, 19.217], [1.244, 0.644, 19.146], [2.168, 7.22, 18.429], [9.124, 9.043, 23.249], [0.373, 7.895, 23.672], [0.374, 10.338, 23.623], [2.362, 2.577, 14.472], [2.194, 5.396, 19.525], [7.273, 0.249, 17.819], [4.422, 8.3, 14.851], [0.325, 0.996, 15.883], [7.496, 6.98, 19.952], [9.075, 2.078, 18.598], [0.372, 5.088, 23.62], [2.123, 3.793, 23.247], [4.831, 6.985, 13.298], [3.607, 3.731, 19.952], [7.65, 10.34, 12.79], [7.373, 10.336, 23.622], [8.114, 3.794, 15.779], [10.434, 6.839, 17.096], [9.124, 5.047, 21.663], [4.091, 1.247, 19.607], [2.124, 10.296, 21.665], [5.623, 5.047, 21.664], [5.623, 2.322, 21.86], [2.688, 2.025, 16.979], [5.623, 3.794, 23.247], [7.372, 6.458, 22.147], [2.349, 4.288, 17.896], [9.196, 6.097, 14.405], [0.262, 6.083, 20.037], [2.123, 2.321, 21.858], [4.194, 8.916, 19.426], [3.873, 2.646, 23.673], [3.872, 1.207, 22.148], [2.561, 4.152, 15.94], [7.373, 7.895, 23.674], [2.122, 5.047, 21.664], [2.123, 9.043, 23.248], [8.984, 5.17, 18.3], [3.852, 6.393, 20.143], [0.372, 6.457, 22.146], [5.624, 9.043, 23.249], [0.371, 1.207, 22.147], [2.122, 7.573, 21.856], [3.873, 10.337, 23.624], [8.667, 8.583, 17.526], [0.822, 3.427, 19.766], [5.571, 7.054, 19.33], [3.364, 7.62, 12.152], [7.372, 1.207, 22.149], [3.872, 6.458, 22.146], [5.614, 3.417, 19.841], [7.149, 10.446, 14.486], [6.225, 5.904, 12.33], [3.843, 9.768, 11.774], [0.027, 8.803, 19.41], [1.579, 9.417, 17.254], [8.176, 1.063, 15.196], [6.084, 8.302, 17.806], [4.191, 3.199, 13.265], [2.033, 1.212, 15.56], [0.463, 5.587, 12.477], [6.794, 1.306, 19.967], [0.394, 4.103, 15.777], [9.632, 2.519, 14.772], [6.246, 4.424, 16.606], [2.478, 5.72, 11.633], [4.568, 3.893, 15.454], [10.081, 10.494, 17.811], [5.612, 5.211, 18.566], [2.744, 6.096, 15.872], [4.558, 10.294, 16.843], [7.479, 3.773, 20.266]]}, "structure_after_r2SCAN": {"cell_angstrom": [10.5, 10.5, 29.0], "elements": "O Si Si O O O Si O O O O Si O Si Si O Si Si O O O Si Si O O O O O O O O O Si O O O Si Si O O O Si O O O O Si O Si O Si O O O O Si O O Si Si O O Si Si O O Si O Si O O O Hf O O Hf O O Hf O O O Hf Hf Hf O O Hf O O Hf O O Hf O O O Hf O O O O O O Hf Hf O O O O O O O O O O O Hf Hf O O O O O O Hf Hf O O Hf O O Hf Hf Hf O O O O Hf O Hf Hf Hf Ge O Lu O O O O Lu Ge O O O Lu Lu Lu O Lu O O O O", "tags": "110111100111101011111011101101111001010000000011000001100111110010010000122122112221122122111222111111122111211212221221112122122211222221111221111111111111111111111", "positions_angstrom": [[1.752, 2.444, 9.316], [1.794, 8.319, 9.517], [0.545, 3.571, 8.925], [10.593, 2.872, 12.679], [0.173, 4.352, 10.265], [9.793, 1.53, 10.318], [4.49, 9.395, 15.168], [4.433, 6.752, 5.338], [5.133, 9.379, 5.834], [8.187, 9.053, 10.59], [4.84, 5.537, 9.573], [9.348, 7.876, 10.747], [7.489, 5.965, 16.249], [8.955, 9.348, 6.975], [6.99, 9.578, 11.605], [5.259, 4.156, 5.394], [7.44, 7.578, 16.47], [10.248, 6.68, 13.4], [8.631, 4.414, 11.948], [6.262, 3.131, 12.401], [5.829, 8.557, 12.075], [8.358, 6.497, 8.228], [3.074, 2.295, 10.297], [3.141, 9.932, 14.33], [3.887, 5.158, 13.033], [4.256, 7.725, 7.776], [8.888, 6.668, 9.746], [7.366, 8.298, 15.016], [6.817, 6.023, 8.152], [5.6, -0.119, 14.481], [9.376, 7.522, 12.308], [0.405, 8.179, 10.354], [5.805, 1.013, 9.354], [9.848, 2.943, 7.951], [9.446, 10.3, 8.189], [0.807, 7.51, 14.259], [4.066, 5.213, 5.772], [10.178, 4.124, 11.844], [5.896, 3.523, 7.804], [5.955, 1.586, 5.879], [10.474, 4.151, 5.661], [6.244, 3.152, 6.258], [1.408, 8.662, 8.012], [2.59, 8.597, 5.771], [10.284, 9.016, 6.049], [8.441, 7.936, 7.548], [7.038, 4.36, 11.734], [7.386, 1.402, 9.029], [6.064, 0.06, 6.492], [7.864, 3.404, 6.072], [1.165, 8.214, 6.479], [2.559, 4.74, 5.324], [1.379, 4.453, 7.828], [5.944, 10.584, 10.719], [3.253, 1.275, 11.56], [1.242, 4.994, 6.276], [0.971, 6.608, 6.307], [2.519, 6.74, 9.448], [7.362, 1.012, 17.944], [8.933, 0.963, 9.206], [4.554, 2.025, 9.533], [6.962, 4.162, 10.086], [9.262, 3.897, 6.736], [3.867, 6.323, 8.565], [3.185, 3.737, 11.025], [5.434, 0.229, 7.992], [4.122, 8.143, 6.177], [2.809, 9.355, 10.11], [6.134, 4.733, 8.866], [9.126, 5.378, 7.378], [7.634, 10.082, 6.335], [3.843, 5.244, 7.371], [2.387, 1.699, 18.622], [5.684, 6.836, 21.369], [5.682, 9.559, 21.176], [9.343, 3.156, 19.31], [9.183, 6.835, 21.368], [7.435, 4.349, 23.13], [9.41, 4.779, 15.967], [6.345, 2.279, 17.591], [9.186, 9.558, 21.176], [0.433, 1.908, 23.18], [9.183, 3.056, 22.757], [9.441, 6.714, 18.719], [5.292, 9.691, 18.423], [3.932, 4.35, 23.131], [9.181, 1.585, 21.368], [1.597, 7.108, 16.155], [3.932, 7.158, 23.183], [7.433, 1.908, 23.186], [2.096, 8.699, 18.984], [1.051, 0.158, 18.905], [2.27, 6.73, 18.128], [9.185, 8.305, 22.759], [0.434, 7.157, 23.182], [0.434, 9.6, 23.133], [2.509, 2.171, 14.13], [2.191, 4.842, 19.095], [6.844, -0.195, 17.021], [4.631, 7.845, 14.757], [0.569, 0.489, 15.395], [7.509, 6.351, 19.551], [8.957, 1.391, 18.035], [0.432, 4.35, 23.131], [2.184, 3.055, 22.757], [5.015, 6.836, 13.05], [3.742, 2.833, 19.584], [7.711, 10.229, 12.891], [7.433, 9.598, 23.133], [8.214, 3.29, 15.337], [10.451, 6.323, 16.882], [9.185, 4.309, 21.173], [3.748, 0.208, 19.299], [2.184, 9.558, 21.176], [5.684, 4.31, 21.174], [5.684, 1.584, 21.37], [2.801, 1.467, 16.638], [5.684, 3.056, 22.758], [7.433, 5.72, 21.657], [2.542, 3.725, 17.564], [9.293, 5.811, 14.295], [0.343, 5.526, 19.609], [2.184, 1.584, 21.368], [4.265, 8.132, 19.188], [3.934, 1.908, 23.183], [3.933, 0.469, 21.659], [2.586, 3.684, 15.632], [7.434, 7.157, 23.184], [2.182, 4.309, 21.174], [2.184, 8.305, 22.758], [8.986, 4.534, 18.001], [3.98, 5.545, 19.673], [0.432, 5.72, 21.656], [5.684, 8.306, 22.759], [0.432, 0.469, 21.658], [2.183, 6.836, 21.366], [3.933, 9.599, 23.134], [8.713, 8.169, 17.329], [0.84, 2.881, 19.278], [5.588, 6.564, 18.975], [3.454, 7.529, 12.036], [7.432, 0.47, 21.659], [3.933, 5.72, 21.656], [5.662, 3.22, 19.345], [7.333, 10.02, 14.643], [6.481, 5.79, 12.227], [3.832, 9.709, 11.843], [0.17, 8.196, 19.163], [1.582, 8.976, 16.982], [8.646, 0.38, 15.285], [6.148, 7.807, 17.486], [4.248, 3.031, 12.945], [2.25, 0.75, 15.142], [0.525, 5.513, 12.418], [6.872, 0.378, 19.381], [0.446, 3.536, 15.561], [9.794, 2.029, 14.458], [6.346, 3.939, 16.135], [2.514, 5.674, 11.544], [4.594, 3.518, 15.106], [10.155, 10.006, 17.249], [5.693, 4.762, 18.038], [2.608, 5.605, 15.457], [4.255, 9.652, 16.718], [7.494, 2.894, 19.915]]}, "run_times": ["melt and quench of 2 cells with the learned potential PET-MAD, 64 runs (165 atoms): 2,014 to 6,081 s each on 4 vCPUs (AMD EPYC, Intel Xeon).", "r²SCAN relaxation, 128 runs (165 atoms): 111 to 1,196 s each on 16 vCPUs (AMD EPYC, Intel Xeon).", "HSE06 single point, 4 runs (165 atoms): 721 to 975 s each on 16 vCPUs (AMD EPYC, Intel Xeon)."]}